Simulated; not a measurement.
{"formula": "KSn2(PO4)3", "space_group": "R-3", "property": "band gap", "method": {"name": "HSE06, without phonons or spin–orbit coupling, but for the values that name the coupling", "program": "dft"}, "notes": ["The change that spin–orbit coupling makes to the gap is from HSE06 made self-consistent with it.", "Coordinates of k are in the reciprocal axes of the conventional cell."], "structure": {"cell": {"a": 8.362, "c": 23.667}, "sites": [["K", "3a", 0, 0, 0], ["K", "3b", 0, 0, 0.5], ["Sn", "6c", 0, 0, 0.1478], ["Sn", "6c", 0, 0, 0.3462], ["P", "18f", 0.0002, 0.29, 0.2505], ["O", "18f", 0.0261, 0.2134, 0.1947], ["O", "18f", 0.032, 0.8298, 0.0926], ["O", "18f", 0.0762, 0.8582, 0.3995], ["O", "18f", 0.085, 0.8556, 0.7025]], "relaxed_in": "r²SCAN", "starting_structure": "a measured one from the Crystallography Open Database"}, "values": {"band_gap_eV": 5.8, "gap_type": "indirect, but nearly direct", "valence_top_at": "zone-boundary point k = (0, 0.5, 1)", "conduction_bottom_at": "Γ", "least_direct_gap_eV": 5.82, "least_direct_gap_at": "Γ", "band_gap_with_spin_orbit_eV": 5.8, "least_direct_gap_with_spin_orbit_eV": 5.82}, "ground_state": {"method": "r²SCAN", "program": "dft", "energy_above_hull_meV_per_atom": 0, "band_gap_eV": 4.63, "band_gap_with_spin_orbit_eV": 4.63, "magnetic_order": "none"}, "notes_on_the_results": {"on_the_method": {"known_error": "In our tests on crystals other than halides to which it gave 4 to 6 eV, HSE06 missed 14 measured band gaps by 0.4 eV on average, nearly always too narrow, and 28 edges of absorption by as much, either way."}}, "run_times": {"this_property": ["HSE06 single point with band energies (36 atoms, 16 k-points, bands at 2 k-points): 38 s on 16 vCPUs (AMD EPYC).", "HSE06 single point (36 atoms, 2×2×2 k-mesh): 14 s on 16 vCPUs (AMD EPYC).", "HSE06+SOC single point (36 atoms, 2×2×2 k-mesh): 94 s on 16 vCPUs (AMD EPYC).", "Together these used 39 vCPU-minutes."]}}